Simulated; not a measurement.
{"formula": "NiIn6Bi2", "space_group": "P-62m", "property": "relaxed structure and formation energy", "method": {"name": "r²SCAN+rVV10", "program": "dft"}, "notes": ["A learned potential took the relaxation's first steps, and DFT finished it. No distortion of lower symmetry was looked for, except any that an order of spins or orbitals brings, so the crystal may be unstable against one.", "The values with spin–orbit coupling rest on a further run, with no atom moved. All the others leave it out.", "The hull is built from a list of measured and predicted phases of these elements, in the same method. Most of those were relaxed by a learned potential and then loosely by DFT, which in a few left the potential's cell as it was.", "In our tests the cohesive energies of 22 transition metals missed by 0.4 eV per atom on average, and a compound carries its elements' errors in proportion.", "Without spin–orbit coupling, which lowers free atoms of Tl, Pb, Bi and Po, the cohesive energy is too high.", "The states at the Fermi level are averaged over about 0.1 eV.", "A label such as In1 counts that element's sites, in the structure's order.", "The formation energy is relative to ferromagnetic fcc Ni, fcc In and rhombohedral Bi.", "Our list of phases has no other structure of this formula, so none was compared."], "caution": "Some of these results are doubtful; see the notes after them.", "values": {"formation_energy_eV_per_atom": -0.001, "energy_above_hull_meV_per_atom": 87, "cohesive_energy_eV_per_atom": 2.88, "band_gap_eV": 0.0, "states_at_fermi_level_per_eV_per_atom": 0.45, "unenhanced_sommerfeld_coefficient_mJ_per_K2_per_mol_of_atoms": 1.06, "density_g_per_cm3": 8.51, "volume_Å3_per_atom": 25.27, "magnetic_order": "none", "formation_energy_with_spin_orbit_eV_per_atom": 0.005, "band_gap_with_spin_orbit_eV": 0.0, "states_at_fermi_level_with_spin_orbit_per_eV_per_atom": 0.42, "dimensions_of_bonding": 3, "is_polar": false, "nearest_neighbours_Å": {"Ni–In": 2.76, "In–Bi": 3.14}, "neighbours": {"Ni": "9 In at 2.76 Å [tricapped trigonal prism]", "In1": "1 Ni at 2.76 Å, 4 In at 3.21 Å and 4 Bi at 3.32 Å", "In2": "2 Ni at 2.76 Å (99° apart), 6 In (2 at 3.12 and 4 at 3.21 Å) and 2 Bi at 3.14 Å", "Bi": "9 In (3 at 3.14 and 6 at 3.32 Å)"}, "lowest_mixture_of_other_formulas": [{"formula": "InBi", "space_group": "F-43m", "share_of_atoms": 0.444, "formation_energy_eV_per_atom": -0.04, "structure_is_from": "the Materials Project"}, {"formula": "Ni3In7", "space_group": "Im-3m", "share_of_atoms": 0.37, "formation_energy_eV_per_atom": -0.191, "structure_is_from": "the Materials Project"}, {"formula": "In", "share_of_atoms": 0.185}], "energy_above_that_mixture_meV_per_atom": 87}, "structure": {"cell": {"a": 7.911, "c": 4.196}, "sites": [["Ni", "1a", 0, 0, 0], ["In", "3f", 0.3494, 0, 0], ["In", "3g", 0.7725, 0, 0.5], ["Bi", "2d", "1/3", "2/3", 0.5]], "relaxed_in": "r²SCAN+rVV10", "before_relaxation": {"source": "a calculated one from the Alexandria database", "space_group": "P-62m", "cell": {"a": 8.084, "c": 4.239}, "sites": [["Ni", "1a", 0, 0, 0], ["In", "3f", 0.3532, 0, 0], ["In", "3g", 0.7712, 0, 0.5], ["Bi", "2d", "1/3", "2/3", 0.5]]}}, "notes_on_the_results": {"notes": ["In a separate calculation of its elastic constants at 0 K, a strain lowered the structure's energy, so it came out mechanically unstable. These values are for it undistorted.", "The InBi in the mixture lies 13 meV per atom below a measured form, which is in space group P4/nmm (COD 9008957).", "No lower state came from starting with parallel or opposed spins."], "on_the_method": {"known_error": "On compounds with a large volume per atom in our tests, it missed measured formation enthalpies by 0.06 eV per atom and volumes by 1.7% on average. Its competing phases and elements may have used any of our builds. Put on one zero, their energies agreed within 0.13 meV per atom in nine of ten, but about one magnetic run in fifty ended in another state."}}, "run_times": {"relaxation_and_ground_state": ["The learned potential PET-OMat, first guess at the structure, which DFT may not use (9 atoms): 10 s on 4 vCPUs (AMD EPYC).", "r²SCAN+rVV10 single point, 8 runs (9 atoms): from 9 s (225 k-points, light settings) to 72 s (588 k-points) on 4 vCPUs, summing to 4.9 min.", "r²SCAN+rVV10 single point, 3 runs (18 atoms, spin-polarised, light settings): from 12 s (5×5×5 k-mesh) to 40 s (180 k-points) on 16 vCPUs (Intel Xeon), summing to 88 s.", "r²SCAN+rVV10 relaxation (9 atoms, 225 k-points, 5 steps): 9 s on 16 vCPUs (AMD EPYC).", "r²SCAN+rVV10 single point with band energies (9 atoms, 250 k-points, bands at 120 k-points): 12 s on 16 vCPUs (AMD EPYC).", "r²SCAN+rVV10 single point with density of states (9 atoms, 112 k-points, 896-point k-mesh for the density of states): 50 s on 4 vCPUs (Intel Xeon).", "r²SCAN+rVV10+SOC single point with density of states (9 atoms, 112 k-points, 896-point k-mesh for the density of states): 35 s on 16 vCPUs (Intel Xeon).", "Together these used 62 vCPU-minutes."]}}